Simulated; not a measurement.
{"series": "A free film of a compound in the phase monoclinic (P2₁/c) with (100) faces, 6 layers of cations thick, at -3% biaxial strain, bare", "what_changes": "the compound", "about": "These values are gathered from the members' own records, and the series may have further members that aren't given here. A pair of members is compared in the methods that have both. The methods disagree on it if two put it in opposite orders, each by more than any stated margin, and it's otherwise too close to tell if one is within that margin. Signs are counted likewise. A percentage is null where the mean size is within the margin. Agreement between methods doesn't show that they're right.", "quantities": [{"quantity": "the mean surface energy of its two faces, in J/m²", "methods_and_checks": ["Single points, in VASP unless another code is named, on r²SCAN+rVV10 structures that the learned potential PET-MAD searched, at 0 K with static nuclei. One-shot HSE06 is HSE06's energy and levels on r²SCAN+rVV10's orbitals, without self-consistency. r²SCAN+rVV10's bare surface energies, as means over Wulff shapes, against 17 measured on oxides, nearly all by calorimetry on powders: 28% off on average (our mark is 25%), and 7 are too large in size; the changes between them are 79% off (mark 50%), and 37 of 49 go the right way. This missed our marks. The measurements disagree too: monoclinic ZrO2 has 3.45 J/m² by its heat of solution (Radha et al., 2009), and 1.93 by that of adsorbing water (Drazin and Castro, 2015). r²SCAN+rVV10's shifts of the outer atoms, against 18 from diffraction on TiO2, Al2O3, MgO and ZnO: 64% off on average (our mark is 40%), and 12 are too large in size; 16 of 18 have the right sign. This missed our marks. A search with twice the effort, from another seed, found a lower form, by over 0.02 J/m², in 0 of 40 bare films that keep their phase. The largest gain was 0.00 J/m², or 0% of their mean surface energy. The records give the forms so found, but a film with no such start may have missed as much."], "members": [{"member": "HfO2", "r²SCAN+rVV10": 2.307, "r²SCAN": 2.054, "PBEsol": 1.906, "LDA": 2.141, "one-shot HSE06": 1.912, "HSE06": 1.907, "PBEsol in Quantum ESPRESSO": 1.907}, {"member": "ZrO2", "r²SCAN+rVV10": 2.061, "r²SCAN": 1.827, "PBEsol": 1.694, "LDA": 1.926, "one-shot HSE06": 1.716, "HSE06": 1.712}, {"member": "Hf0.5Zr0.5O2", "r²SCAN+rVV10": 2.173, "r²SCAN": 1.929, "PBEsol": 1.792, "LDA": 2.028, "one-shot HSE06": 1.806, "HSE06": 1.802}], "agreement": {"margin": 0.02, "all methods": {"on_each_member's_sign": {"agree": 3, "disagree": 0}, "on_each_pair's_order": {"agree": 3, "disagree": 0}}, "r²SCAN against r²SCAN+rVV10": {"on_each_member's_sign": {"agree": 3, "disagree": 0}, "on_each_pair's_order": {"agree": 3, "disagree": 0}, "mean_difference": -0.244, "mean_absolute_difference_as_percent_of_the_mean_size": 11.2, "mean_absolute_difference_in_changes_between_members_as_percent_of_their_mean_size": 7.7}, "PBEsol against r²SCAN+rVV10": {"on_each_member's_sign": {"agree": 3, "disagree": 0}, "on_each_pair's_order": {"agree": 3, "disagree": 0}, "mean_difference": -0.383, "mean_absolute_difference_as_percent_of_the_mean_size": 17.6, "mean_absolute_difference_in_changes_between_members_as_percent_of_their_mean_size": 13.8}, "LDA against r²SCAN+rVV10": {"on_each_member's_sign": {"agree": 3, "disagree": 0}, "on_each_pair's_order": {"agree": 3, "disagree": 0}, "mean_difference": -0.149, "mean_absolute_difference_as_percent_of_the_mean_size": 6.8, "mean_absolute_difference_in_changes_between_members_as_percent_of_their_mean_size": 12.6}, "one-shot HSE06 against r²SCAN+rVV10": {"on_each_member's_sign": {"agree": 3, "disagree": 0}, "on_each_pair's_order": {"agree": 3, "disagree": 0}, "mean_difference": -0.369, "mean_absolute_difference_as_percent_of_the_mean_size": 16.9, "mean_absolute_difference_in_changes_between_members_as_percent_of_their_mean_size": 20.3}, "HSE06 against r²SCAN+rVV10": {"on_each_member's_sign": {"agree": 3, "disagree": 0}, "on_each_pair's_order": {"agree": 3, "disagree": 0}, "mean_difference": -0.373, "mean_absolute_difference_as_percent_of_the_mean_size": 17.1, "mean_absolute_difference_in_changes_between_members_as_percent_of_their_mean_size": 20.7}}}, {"quantity": "the film's energy over the compound's usual crystal, in meV per cation", "methods_and_checks": ["Single points, in VASP unless another code is named, on r²SCAN+rVV10 structures that the learned potential PET-MAD searched, at 0 K with static nuclei. One-shot HSE06 is HSE06's energy and levels on r²SCAN+rVV10's orbitals, without self-consistency. r²SCAN+rVV10's bare surface energies, as means over Wulff shapes, against 17 measured on oxides, nearly all by calorimetry on powders: 28% off on average (our mark is 25%), and 7 are too large in size; the changes between them are 79% off (mark 50%), and 37 of 49 go the right way. This missed our marks. The measurements disagree too: monoclinic ZrO2 has 3.45 J/m² by its heat of solution (Radha et al., 2009), and 1.93 by that of adsorbing water (Drazin and Castro, 2015). r²SCAN+rVV10's shifts of the outer atoms, against 18 from diffraction on TiO2, Al2O3, MgO and ZnO: 64% off on average (our mark is 40%), and 12 are too large in size; 16 of 18 have the right sign. This missed our marks. A search with twice the effort, from another seed, found a lower form, by over 0.02 J/m², in 0 of 40 bare films that keep their phase. The largest gain was 0.00 J/m², or 0% of their mean surface energy. The records give the forms so found, but a film with no such start may have missed as much."], "members": [{"member": "HfO2", "r²SCAN+rVV10": 693.8, "r²SCAN": 641.8, "PBEsol": 588.6, "LDA": 614.6, "one-shot HSE06": 597.6, "HSE06": 596.2}, {"member": "ZrO2", "r²SCAN+rVV10": 630.3, "r²SCAN": 580.9, "PBEsol": 522.1, "LDA": 552.0, "one-shot HSE06": 538.4, "HSE06": 537.7}, {"member": "Hf0.5Zr0.5O2", "r²SCAN+rVV10": 658.8, "r²SCAN": 608.0, "PBEsol": 552.9, "LDA": 581.3, "one-shot HSE06": 565.4, "HSE06": 564.3}], "agreement": {"margin": 3.0, "all methods": {"on_each_member's_sign": {"agree": 3, "disagree": 0}, "on_each_pair's_order": {"agree": 3, "disagree": 0}}, "r²SCAN against r²SCAN+rVV10": {"on_each_member's_sign": {"agree": 3, "disagree": 0}, "on_each_pair's_order": {"agree": 3, "disagree": 0}, "mean_difference": -50.7, "mean_absolute_difference_as_percent_of_the_mean_size": 7.7, "mean_absolute_difference_in_changes_between_members_as_percent_of_their_mean_size": 4.1}, "PBEsol against r²SCAN+rVV10": {"on_each_member's_sign": {"agree": 3, "disagree": 0}, "on_each_pair's_order": {"agree": 3, "disagree": 0}, "mean_difference": -106.0, "mean_absolute_difference_as_percent_of_the_mean_size": 16.1, "mean_absolute_difference_in_changes_between_members_as_percent_of_their_mean_size": 4.7}, "LDA against r²SCAN+rVV10": {"on_each_member's_sign": {"agree": 3, "disagree": 0}, "on_each_pair's_order": {"agree": 3, "disagree": 0}, "mean_difference": -78.3, "mean_absolute_difference_as_percent_of_the_mean_size": 11.9, "mean_absolute_difference_in_changes_between_members_as_percent_of_their_mean_size": 2.7}, "one-shot HSE06 against r²SCAN+rVV10": {"on_each_member's_sign": {"agree": 3, "disagree": 0}, "on_each_pair's_order": {"agree": 3, "disagree": 0}, "mean_difference": -93.8, "mean_absolute_difference_as_percent_of_the_mean_size": 14.2, "mean_absolute_difference_in_changes_between_members_as_percent_of_their_mean_size": 6.8}, "HSE06 against r²SCAN+rVV10": {"on_each_member's_sign": {"agree": 3, "disagree": 0}, "on_each_pair's_order": {"agree": 3, "disagree": 0}, "mean_difference": -94.9, "mean_absolute_difference_as_percent_of_the_mean_size": 14.4, "mean_absolute_difference_in_changes_between_members_as_percent_of_their_mean_size": 7.9}}}, {"quantity": "the film's gap, in eV", "methods_and_checks": ["Single points, in VASP unless another code is named, on r²SCAN+rVV10 structures that the learned potential PET-MAD searched, at 0 K with static nuclei. One-shot HSE06 is HSE06's energy and levels on r²SCAN+rVV10's orbitals, without self-consistency. The crystals' ionisation energies in HSE06, one-shot or self-consistent, against 9 from photoemission on oxides and GaN: 7% off on average (our mark is 10%), and 3 are too large in size; the changes between them are 71% off (mark 50%), and 24 of 27 go the right way. This missed our marks. A search with twice the effort, from another seed, found a lower form, by over 0.02 J/m², in 0 of 40 bare films that keep their phase. The largest gain was 0.00 J/m², or 0% of their mean surface energy. The records give the forms so found, but a film with no such start may have missed as much. One-shot gaps are wider than self-consistent ones by 10% in TiO2, 32% in CeO2, and within 5% of them in our other compounds that had both."], "members": [{"member": "HfO2", "r²SCAN+rVV10": 4.47, "one-shot HSE06": 5.64, "HSE06": 5.53}, {"member": "ZrO2", "r²SCAN+rVV10": 4.28, "one-shot HSE06": 5.43, "HSE06": 5.34}, {"member": "Hf0.5Zr0.5O2", "r²SCAN+rVV10": 4.35, "one-shot HSE06": 5.51, "HSE06": 5.41}], "agreement": {"margin": 0.05, "all methods": {"on_each_member's_sign": {"agree": 3, "disagree": 0}, "on_each_pair's_order": {"agree": 3, "disagree": 0}}, "one-shot HSE06 against r²SCAN+rVV10": {"on_each_member's_sign": {"agree": 3, "disagree": 0}, "on_each_pair's_order": {"agree": 3, "disagree": 0}, "mean_difference": 1.16, "mean_absolute_difference_as_percent_of_the_mean_size": 26.6, "mean_absolute_difference_in_changes_between_members_as_percent_of_their_mean_size": 10.5}, "HSE06 against r²SCAN+rVV10": {"on_each_member's_sign": {"agree": 3, "disagree": 0}, "on_each_pair's_order": {"agree": 3, "disagree": 0}, "mean_difference": 1.06, "mean_absolute_difference_as_percent_of_the_mean_size": 24.3, "mean_absolute_difference_in_changes_between_members_as_percent_of_their_mean_size": 0.0}}}, {"quantity": "the crystal's ionisation energy through the film's faces, as their mean, in eV", "methods_and_checks": ["Single points, in VASP unless another code is named, on r²SCAN+rVV10 structures that the learned potential PET-MAD searched, at 0 K with static nuclei. One-shot HSE06 is HSE06's energy and levels on r²SCAN+rVV10's orbitals, without self-consistency. The crystals' ionisation energies in HSE06, one-shot or self-consistent, against 9 from photoemission on oxides and GaN: 7% off on average (our mark is 10%), and 3 are too large in size; the changes between them are 71% off (mark 50%), and 24 of 27 go the right way. This missed our marks. A search with twice the effort, from another seed, found a lower form, by over 0.02 J/m², in 0 of 40 bare films that keep their phase. The largest gain was 0.00 J/m², or 0% of their mean surface energy. The records give the forms so found, but a film with no such start may have missed as much. One-shot gaps are wider than self-consistent ones by 10% in TiO2, 32% in CeO2, and within 5% of them in our other compounds that had both."], "members": [{"member": "HfO2", "r²SCAN+rVV10": 7.85, "one-shot HSE06": 8.6, "HSE06": 8.59}, {"member": "ZrO2", "r²SCAN+rVV10": 7.69, "one-shot HSE06": 8.44, "HSE06": 8.42}, {"member": "Hf0.5Zr0.5O2", "r²SCAN+rVV10": 7.74, "one-shot HSE06": 8.49, "HSE06": 8.48}], "agreement": {"margin": 0.05, "all methods": {"on_each_member's_sign": {"agree": 3, "disagree": 0}, "on_each_pair's_order": {"agree": 2, "disagree": 0, "too_close_to_tell": 1}}, "one-shot HSE06 against r²SCAN+rVV10": {"on_each_member's_sign": {"agree": 3, "disagree": 0}, "on_each_pair's_order": {"agree": 2, "disagree": 0, "too_close_to_tell": 1}, "mean_difference": 0.75, "mean_absolute_difference_as_percent_of_the_mean_size": 9.7, "mean_absolute_difference_in_changes_between_members_as_percent_of_their_mean_size": 0.0}, "HSE06 against r²SCAN+rVV10": {"on_each_member's_sign": {"agree": 3, "disagree": 0}, "on_each_pair's_order": {"agree": 2, "disagree": 0, "too_close_to_tell": 1}, "mean_difference": 0.737, "mean_absolute_difference_as_percent_of_the_mean_size": 9.5, "mean_absolute_difference_in_changes_between_members_as_percent_of_their_mean_size": 6.3}}}, {"quantity": "the mean surface stress, in N/m", "methods_and_checks": ["Single points, in VASP unless another code is named, on r²SCAN+rVV10 structures that the learned potential PET-MAD searched, at 0 K with static nuclei. One-shot HSE06 is HSE06's energy and levels on r²SCAN+rVV10's orbitals, without self-consistency. It hasn't been checked against measurements. A search with twice the effort, from another seed, found a lower form, by over 0.02 J/m², in 0 of 40 bare films that keep their phase. The largest gain was 0.00 J/m², or 0% of their mean surface energy. The records give the forms so found, but a film with no such start may have missed as much."], "members": [{"member": "HfO2", "r²SCAN+rVV10": 0.86}, {"member": "ZrO2", "r²SCAN+rVV10": 0.37}, {"member": "Hf0.5Zr0.5O2", "r²SCAN+rVV10": 0.61}]}]}